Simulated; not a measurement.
{"what": "The passage of one V atom through monolayer 1H-WSe₂ with two Se vacancies, one in each face and as close as they can be.", "series": ["Metals through monolayer 1H-WSe₂ with two Se vacancies, one in each face and as close as they can be (the metal changes)", "V through openings in monolayer 1H-WSe₂ (the opening changes)", "V through sheets with two chalcogen vacancies, one in each face and as close as they can be (the sheet changes)"], "method": "Plane-wave PAW DFT in our DFT code, with a smooth cutoff about 450 eV, Gaussian smearing of 0.01 eV, a dipole correction and a search for lower electronic states at each minimum and top. Structures, and every value that names no other method, are from r²SCAN+rVV10 on Γ alone, at its own lattice constant. The values of HSE06+rVV10, rev-vdW-DF2, RPBE are single points at those structures, and not their own minima or saddles. HSE06's rVV10 has our DFT code's own fitted damping. RPBE has no dispersion. Each value under energies includes the change that r²SCAN+rVV10 gave on a Γ-centred 3×3 k-mesh. The periodic cell is neutral, with one guest, and the sheet free-standing, with no substrate, metal film or field. Energies are static, with no zero-point or thermal terms, and with collinear spin and no spin–orbit coupling.", "search": "The learned potential PET-MAD-S 1.6 proposed the structures: it dropped the atom on up to ten spots of each face (or of one, where they're alike) and put it at 16 random places in the sheet, all within 2.5 Å of the defect's middle, and relaxed 12 ways through, of which 1 had its minima relaxed in DFT. The minima and tops given here were then relaxed in r²SCAN+rVV10, with every atom free and the cell fixed, the tops by a climbing elastic band. The atom was also dropped into the widest channel in r²SCAN+rVV10 itself. The path is the lowest over all those hops, which may be joined through copies by symmetry. Hops that looked far lower than the highest weren't climbed. No path was tried on which the atom stays behind in place of one of the sheet's, so a lower route may exist.", "lab_check": "The barriers are unchecked, as we found no measured one for a metal's passage through a known opening. Against related measurements, mostly on supported sheets or bulk crystals, r²SCAN+rVV10 missed two of our marks. Taking a top under the free atom's energy plus 0.3 eV as passable, it gave 4 of 5 reported outcomes (3 of them inferred with DFT's help), but not the only one that was blocked, Au at bilayer silica. For K on graphene it gave a binding 46% (0.46 eV) stronger, and a height just over 7% lower, than those on graphite, against marks of 25% and 7%. It met our marks on 6 bond lengths in graphene's holes (1.2% off on average; 4 are EXAFS fits of N-doped carbon powders) and on adatoms' sites and magnetism (5 of 6 right, but not Co's site).", "known_errors": "The search can miss a lower path or minimum. A second one, with other random starts and twice the effort, moved 5 of 58 random cases' barriers by over 0.1 eV: one down by 0.4 eV (53%), and four up by 8 to 14%. Another learned potential led DFT to a barrier over 0.1 eV lower in 2 of 27 (by 4 to 5%), and to such a deeper minimum in 1 of 28 (by 7% of its binding). Cells about twice as large moved 10 barriers by 0.05 eV on average (1.5% of their mean, but 45% of the smallest), and their binding energies by up to 7%, though the cases that depend most on the k-mesh weren't among them. In 4 cases VASP, on the same structures, differed by up to 0.02 eV in the barrier (at most 8%) and up to 0.13 eV in the binding energy (29% of that one).", "definitions": "A minimum counts if the guest has pulled none of the sheet's atoms from its place and lies within 3.3 Å of the defect's axis, or else only where no other was found. A landing is the lowest such one that an atom dropped from that side relaxed into, which can lie within the sheet, or at which the proposed paths stopped at over 2.2 Å from the middle on that side, if the way from there has the same top. A barrier is the path's top over that landing, so it leaves out the energy to get away again afterwards. The binding energy is the free atom's and the empty sheet's, less that of the deepest minimum that counts, which needn't lie on the path. A height is over the sheet's middle plane, as that lies about the atom. The solid metal is bcc V.", "empty_sheet": {"cell": "W27Se52", "unstrained_lattice_constant_A": 3.299, "faces_are_alike": true, "widest_straight_channel_radius_to_the_nuclei_A": 1.79, "cell_moment_muB": {"r²SCAN+rVV10": 0.0, "HSE06+rVV10": 0.0, "rev-vdW-DF2": 0.0, "RPBE": 0.0}, "highest_filled_and_lowest_empty_level_from_the_upper_vacuum_eV": {"r²SCAN+rVV10": [-5.39, -4.09], "HSE06+rVV10": [-5.62, -3.93]}, "about": "This is the lowest form that was found from starts near the plain cut. One whose atoms have hopped to other sites could be lower.", "largest_move_as_the_opening_relaxed_A": 0.29}, "free_atom_moment_muB": {"r²SCAN+rVV10": 5.0, "HSE06+rVV10": 5.0, "rev-vdW-DF2": 5.0, "RPBE": 5.0}, "energies": {"barrier_from_above_eV": {"r²SCAN+rVV10": 1.98, "HSE06+rVV10": 2.28, "rev-vdW-DF2": 1.73, "RPBE": 1.97}, "binding_energy_eV": {"r²SCAN+rVV10": 3.46, "HSE06+rVV10": 3.22, "rev-vdW-DF2": 3.81, "RPBE": 3.06}, "top_over_the_free_atom_eV": {"r²SCAN+rVV10": -1.48, "HSE06+rVV10": -0.94, "rev-vdW-DF2": -2.09, "RPBE": -1.09}, "deepest_minimum_over_the_solid_metal_eV": {"r²SCAN+rVV10": 1.45}, "top_over_the_solid_metal_eV": {"r²SCAN+rVV10": 3.43}, "deepest_minimum_over_an_adatom_on_the_perfect_sheet_eV": {"r²SCAN+rVV10": -1.92, "HSE06+rVV10": -2.01, "rev-vdW-DF2": -2.05, "RPBE": -1.9}, "top_over_an_adatom_on_the_perfect_sheet_eV": {"r²SCAN+rVV10": 0.06, "HSE06+rVV10": 0.27, "rev-vdW-DF2": -0.32, "RPBE": 0.07}}, "agreement": {"barrier_from_above": "The 4 functionals span 0.55 eV (28% of r²SCAN+rVV10's value), and agree on the sign.", "binding_energy": "The 4 functionals span 0.75 eV (22% of r²SCAN+rVV10's value), and agree on the sign.", "top_over_the_free_atom": "The 4 functionals span 1.15 eV (78% of r²SCAN+rVV10's value), and agree on the sign."}, "rates": {"about": "log₁₀ of the passages a second of an atom at the upper landing, by Arrhenius's law with an assumed, and not calculated, attempt frequency of 10¹³ per second. It leaves out getting away on the far side, and the atom's leaving by easier ways.", "at_100_C": {"r²SCAN+rVV10": -13.7, "HSE06+rVV10": -17.8, "rev-vdW-DF2": -10.4, "RPBE": -13.6, "spread_in_decades": 7.4}, "at_400_C": {"r²SCAN+rVV10": -1.8, "HSE06+rVV10": -4.1, "rev-vdW-DF2": 0.0, "RPBE": -1.7, "spread_in_decades": 4.1}}, "landing_from_above": {"height_A": 1.87, "nearest_neighbours_A": {"W": [2.52, 2.52, 2.55]}, "guest_hirshfeld_moment_muB": 1.28, "guest_bader_charge_e": 0.82, "largest_move_of_a_sheet_atom_A": 0.09, "cell_moment_muB": {"r²SCAN+rVV10": 1.0, "HSE06+rVV10": 1.0, "rev-vdW-DF2": 1.0, "RPBE": 1.0}, "highest_filled_and_lowest_empty_level_from_the_upper_vacuum_eV": {"r²SCAN+rVV10": [-4.85, -3.85], "HSE06+rVV10": [-5.17, -3.62]}}, "top_of_the_path": {"height_A": 0.49, "nearest_neighbours_A": {"W": [2.21, 2.21, 2.67, 2.8], "Se": [2.65, 2.65]}, "guest_hirshfeld_moment_muB": 0.24, "guest_bader_charge_e": 0.58, "sheet_bonds_opened": ["W–W from 2.81 to 4.28 Å"], "largest_move_of_a_sheet_atom_A": 0.74, "cell_moment_muB": {"r²SCAN+rVV10": 1.0, "HSE06+rVV10": 1.0, "rev-vdW-DF2": 1.0, "RPBE": 1.0}, "highest_filled_and_lowest_empty_level_from_the_upper_vacuum_eV": {"r²SCAN+rVV10": [-5.08, -4.76], "HSE06+rVV10": [-5.34, -4.66]}, "energy_of_bending_the_sheet_alone_eV": 3.62}, "path": {"about": "From above to below, in r²SCAN+rVV10, without the finer mesh. Energies count from the landing from above, and the images' include the smearing's entropy.", "steps": [{"minimum_eV": 0.0, "height_A": 1.87, "nearest_neighbours_A": {"W": [2.52, 2.52, 2.55]}}, {"hop": "climbed", "top_eV": 1.97, "images_height_A": [1.87, 1.75, 1.44, 1.06, 0.49, -0.0], "images_eV": [0.0, 0.14, 0.48, 1.32, 1.97, 1.82], "images_cell_moment_muB": [1.0, 1.0, 1.0, 1.0, 1.0, 1.0]}, {"minimum_eV": 1.82, "height_A": -0.0, "nearest_neighbours_A": {"W": [2.34, 2.37, 2.46, 3.04], "Se": [2.51, 2.51, 2.53, 2.53]}}, {"hop": "a copy of another by symmetry", "top_eV": 1.97, "images_height_A": [0.0, -0.49, -1.06, -1.44, -1.75, -1.87], "images_eV": [1.82, 1.97, 1.32, 0.48, 0.14, 0.0], "images_cell_moment_muB": [1.0, 1.0, 1.0, 1.0, 1.0, 1.0]}, {"minimum_eV": 0.0, "height_A": -1.87, "nearest_neighbours_A": {"W": [2.52, 2.52, 2.55]}}], "crosses_this_far_from_the_axis_A": 1.6}, "structures": {"about": "Cartesian positions in Å, from r²SCAN+rVV10, of the guest and of 24 of the sheet's atoms about its way.", "cell": [[14.846, 8.572, 0.0], [-14.846, 8.572, 0.0], [0.0, 0.0, 17.0]], "empty": ["W 3.25 -1.87 0.00", "W 1.40 0.81 0.00", "Se 3.16 0.02 1.65", "Se 3.16 0.02 -1.65", "W -1.40 0.81 0.00", "W -3.27 3.76 0.00", "Se -1.59 2.73 1.65", "Se -1.59 2.73 -1.65", "W 0.00 3.75 0.00", "Se 1.59 2.73 1.65", "Se 1.59 2.73 -1.65", "W -1.62 -4.71 0.00", "W -3.25 -1.87 0.00", "Se -1.56 -2.74 1.65", "Se -1.56 -2.74 -1.65", "W 1.62 -4.71 0.00", "W 0.00 -1.62 0.00", "Se 1.56 -2.74 1.65", "Se 1.56 -2.74 -1.65", "Se -4.92 -2.84 1.66", "Se -4.92 -2.84 -1.66", "W -4.89 0.95 0.00", "Se -3.16 0.02 1.65", "Se -3.16 0.02 -1.65"], "landing_from_above": ["V -0.04 -0.02 1.86", "W 3.27 -1.88 -0.01", "W 1.47 0.85 -0.01", "Se 3.18 0.01 1.67", "Se 3.21 -0.01 -1.68", "W -1.48 0.85 -0.02", "W -3.27 3.77 0.00", "Se -1.60 2.75 1.65", "Se -1.60 2.79 -1.68", "W 0.00 3.77 -0.01", "Se 1.59 2.75 1.67", "Se 1.60 2.78 -1.68", "W -1.63 -4.71 0.00", "W -3.27 -1.89 -0.01", "Se -1.59 -2.75 1.66", "Se -1.62 -2.78 -1.68", "W 1.63 -4.72 0.00", "W -0.01 -1.71 -0.02", "Se 1.59 -2.76 1.65", "Se 1.62 -2.78 -1.68", "Se -4.93 -2.85 1.66", "Se -4.94 -2.85 -1.67", "W -4.89 0.95 0.00", "Se -3.17 0.00 1.66", "Se -3.21 -0.01 -1.68"], "top_of_the_path": ["V -0.92 -0.53 0.52", "W 3.29 -1.99 -0.01", "W 1.35 0.78 0.00", "Se 3.10 -0.05 1.63", "Se 3.11 -0.05 -1.64", "W -1.79 1.44 0.02", "W -3.32 3.94 0.00", "Se -1.71 3.11 1.81", "Se -1.68 3.06 -1.81", "W -0.08 3.84 -0.01", "Se 1.51 2.71 1.63", "Se 1.51 2.72 -1.64", "W -1.61 -4.74 0.00", "W -3.30 -1.91 0.05", "Se -1.52 -2.81 1.72", "Se -1.54 -2.79 -1.60", "W 1.76 -4.84 0.00", "W 0.35 -2.27 0.02", "Se 1.84 -3.03 1.81", "Se 1.81 -2.99 -1.81", "Se -4.94 -2.85 1.71", "Se -4.91 -2.83 -1.67", "W -4.92 0.97 0.00", "Se -3.19 0.08 1.72", "Se -3.18 0.06 -1.60"]}, "run_times": ["relaxation with r²SCAN+rVV10 in our DFT code (3 atoms): 8 s on 8 vCPUs (AMD EPYC).", "starting structures, relaxed by the learned potential PET-MAD-S 1.6 (79 atoms): 44 s on 4 vCPUs (AMD EPYC).", "r²SCAN+rVV10 relaxations in our DFT code, with searches for lower electronic states, 21 runs (79 to 80 atoms): 139 to 4,453 s each on 16 vCPUs (AMD EPYC, Intel Xeon).", "a search for resting places and paths, by the learned potential PET-MAD-S 1.6 (80 atoms): 1,753 s on 8 vCPUs (AMD EPYC).", "r²SCAN+rVV10 climbing elastic band in our DFT code, with a search for lower electronic states at its top (80 atoms): 2,112 s on 16 vCPUs (AMD EPYC).", "single points in our DFT code, with searches for lower electronic states, by r²SCAN+rVV10, rev-vdW-DF2, RPBE, 4 runs (1 to 80 atoms): 73 to 1,278 s each on 16 vCPUs (AMD EPYC).", "HSE06+rVV10 single point in our DFT code, started from r²SCAN+rVV10's, with searches for lower electronic states, 4 runs (1 to 80 atoms): 24 to 109 s each on one H200.", "single points in our DFT code, with searches for lower electronic states, by r²SCAN+rVV10 (79 atoms): 199 s on 16 vCPUs (AMD EPYC).", "r²SCAN+rVV10 relaxation of the solid metal in our DFT code (1 atoms): 11 s on 8 vCPUs (AMD EPYC)."]}